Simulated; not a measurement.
{"formula": "Ca2AlSbO6", "space_group": "P2_1/c", "property": "orbital make-up of the electronic states", "method": {"name": "r²SCAN, with Löwdin's projections of the states", "program": "our DFT code", "known_error": "In our tests on 61 crystals, our DFT code and VASP agreed within 0.05 eV on a centre and 1 point on a share nine times in ten, but another choice of orbitals often changes a share by 10 to 60% of itself, and typically moves a centre by 0.1 eV, or by 0.3 for an early metal's d and 0.7 for a metal's p."}, "notes": ["Our DFT code projects the states on free atoms' orbitals, made orthogonal by Löwdin's method, and our own script averages over energy, so counts and shares are approximate.", "A shell's centre is the mean energy of the middle 80% of its filled states, over all its element's atoms, and its marks are the means around their 10% and 90% points. Its count includes its share of the bonds, so a formally empty shell has one too.", "What a shell has below the lowest energy that is counted, as in the 2s bands of N, O and F, is left out, so its count can be short.", "Energies are from the valence-band top, and states are counted down to −12 eV, or −17 for Sb 5s. A shell may have gaps between its marks, so its centre is a mean and needn't be a level. Weight in a distant band can pull a mark far out, and the centre too.", "The shares of the highest filled and the lowest empty state are means over any states that are degenerate with them. Those within 0.3 eV can differ, since a flatter band nearby can outweigh that state.", "The empty d shell of Ca is projected on for the shares, and not for the counts.", "The d shell of Ca is wide enough to take in part of the neighbours' states, so its weight in the filled states can be too high.", "These states are calculated without spin–orbit coupling, which would split Sb 5p.", "The remaining notes are on the crystal's structure and ground state.", "The gap in r²SCAN is typically 20 to 30% too narrow, by our tests."], "caution": "Some of these results are doubtful; see the notes after them.", "values": {"filled_shells": {"Al 3p": {"electrons_per_atom": 0.7, "centre_eV": -3.86, "lower_mark_eV": -6.3, "upper_mark_eV": -2.0}, "Sb 5s": {"electrons_per_atom": 0.6, "centre_eV": -7.97, "lower_mark_eV": -8.6, "upper_mark_eV": -6.5}, "Sb 5p": {"electrons_per_atom": 1.1, "centre_eV": -4.64, "lower_mark_eV": -5.8, "upper_mark_eV": -2.6}, "O 2p": {"electrons_per_atom": 5.2, "centre_eV": -1.98, "lower_mark_eV": -5.1, "upper_mark_eV": -0.4}}, "shares_within_0.3_eV_of_the_valence_band_top_percent": {"O 2p": 95, "Ca 3d": 3, "the rest": 2}, "shares_within_0.3_eV_of_the_conduction_band_bottom_percent": {"Sb 5s": 31, "O 2p": 26, "Al 3p": 1, "Ca 3d": 1, "the rest": 41}, "shares_of_the_highest_filled_state_percent": {"O 2p": 96, "Ca 3d": 2, "the rest": 1}, "shares_of_the_lowest_empty_state_percent": {"Sb 5s": 30, "O 2p": 24, "the rest": 46}}, "structure": {"cell": {"a": 5.354, "b": 5.417, "c": 9.285, "beta": 125.07}, "sites": [["Ca", "4e", 0.2407, 0.0394, 0.7493], ["Al", "2a", 0, 0, 0], ["Sb", "2d", 0.5, 0, 0.5], ["O", "4e", 0.1662, 0.2148, 0.4601], ["O", "4e", 0.2464, 0.7075, 0.4603], ["O", "4e", 0.322, 0.0185, 0.2457]], "relaxed_in": "r²SCAN", "starting_structure": "a calculated one from the Alexandria database"}, "ground_state": {"method": "r²SCAN", "program": "our DFT code", "energy_above_hull_meV_per_atom": 0, "magnetic_order": "none"}, "notes_on_the_results": {"notes": ["The rest of the states lies in shells that aren't named, such as most elements' outer s, or in no orbital, as between the atoms. At the conduction-band bottom it is so large that the named shells are a poor description. Most metals' empty p shells aren't projected on, so their neighbours' counts and shares take in part of that weight."]}, "run_times": {"this_property": ["Our DFT code, r²SCAN single point with density of states, 2 runs (20 atoms, 100 k-points, 880-point k-mesh for the density of states): 34 to 39 s each on 16 vCPUs (AMD EPYC).", "Of these, the runs added for the analysis of the shells (methods run: r²SCAN) used 10 vCPU-minutes.", "Of these, the runs added for the analysis of the band edges (methods run: r²SCAN) used 9.1 vCPU-minutes.", "A calculation may also rest on runs that weren't added for it."]}}